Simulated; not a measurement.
{"formula": "Zn2SiF8", "space_group": "C2/m", "property": "elastic stiffness", "method": {"name": "r²SCAN, from the stresses under strains of about 1% with the atoms relaxed, at 0 K", "program": "dft", "known_error": "In our tests of r²SCAN on semiconductors and insulators without moments, the bulk modulus was typically 6% from the measured one (167 crystals), and the shear modulus 4%, mostly too high (57)."}, "notes": ["The constants are the independent ones, in Voigt's notation, with x along a and y in the plane of a and b.", "The first three moduli are a polycrystal's, as Hill's means of Reuss's and Voigt's bounds, and they give the sound speeds and the Debye temperature. The hydrostatic bulk modulus is a single crystal's, in the limit of zero pressure. The minimum conductivity is Cahill's estimate of what vibrations alone would carry in the same solid fully disordered, at high temperature, and isn't the crystal's.", "An elastically stable crystal can still have unstable vibrations.", "The remaining notes are on the crystal's structure and ground state.", "The gap of a halide in r²SCAN is typically 25 to 35% too narrow, by our tests."], "caution": "Some of these results are doubtful; see the notes after them.", "values": {"bulk_modulus_GPa": 85.9, "shear_modulus_GPa": 31.0, "young_modulus_GPa": 83.0, "poisson_ratio": 0.34, "elastically_stable": true, "elastic_constants_GPa": {"C11": 160, "C12": 39.1, "C13": 64.2, "C22": 210, "C23": 32.7, "C33": 148, "C44": 25.3, "C55": 15.8, "C66": 18.1, "C15": -14.4, "C25": -3.0, "C35": -3.3, "C46": 3.4}, "density_g_per_cm3": 4.35, "hydrostatic_bulk_modulus_GPa": 84.1, "bulk_modulus_bounds_GPa": [84.1, 87.7], "shear_modulus_bounds_GPa": [24.7, 37.3], "universal_anisotropy_index": 2.6, "bulk_over_shear_modulus": 2.77, "young_moduli_along_x_y_z_GPa": [118, 198, 120], "linear_compressibilities_along_x_y_z_per_TPa": [4.18, 3.38, 4.33], "longitudinal_sound_speed_km_per_s": 5.41, "transverse_sound_speed_km_per_s": 2.67, "mean_sound_speed_km_per_s": 3.0, "debye_temperature_K": 404, "minimum_lattice_thermal_conductivity_W_per_m_K": 1.2}, "structure": {"cell": {"a": 8.72, "b": 6.461, "c": 4.208, "beta": 90.17}, "sites": [["Zn", "4i", 0.3746, 0, 0.7529], ["Si", "2a", 0, 0, 0], ["F", "4i", 0.15, 0, 0.7436], ["F", "4i", 0.3957, 0, 0.2603], ["F", "8j", 0.0919, 0.1847, 0.2121]], "relaxed_in": "r²SCAN", "starting_structure": "a calculated one from the Alexandria database"}, "ground_state": {"method": "r²SCAN", "program": "dft", "energy_above_hull_meV_per_atom": 65, "magnetic_order": "none"}, "notes_on_the_results": {"notes": ["The crystal is so anisotropic that its polycrystal's shear modulus, and what follows from that, is only a rough guide."]}, "run_times": {"this_property": ["r²SCAN relaxation in a fixed cell for the elastic constants, 9 runs (11 atoms, 180 k-points): from 6 s to 13 s (both of those: 5 steps) on 16 vCPUs, summing to 78 s."]}}